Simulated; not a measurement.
{"formula": "Zr2NiAl8", "space_group": "P4/mmm", "property": "Bader charges", "method": {"name": "r²SCAN, with Bader's analysis of the density", "program": "our DFT code", "known_error": "In our tests on over 100 crystals, our DFT code's and VASP's mean charges of an element differed by 0.01 e in the median, and by about 0.3 e at most, in perchlorates, where our DFT code's match a calculation with all the electrons."}, "notes": ["Sites are numbered by element in the order of the structure's list, and are given only where an element's atoms differ by 0.05 e or more.", "A Bader charge is not an oxidation state: in a salt it's usually smaller, and in an alloy it also counts how the atoms share the space.", "Our own script averages the atoms' charges, and gives any maximum of the density on a bond between two like atoms of a non-metal or metalloid to those atoms.", "Electrons between the atoms, as in an electride, count as an atom's unless the density has a maximum there."], "structure": {"cell": {"a": 4.097, "c": 10.778}, "sites": [["Zr", "2g", 0, 0, 0.3142], ["Ni", "1a", 0, 0, 0], ["Al", "2e", 0, 0.5, 0.5], ["Al", "2h", 0.5, 0.5, 0.3063], ["Al", "4i", 0, 0.5, 0.1219]], "relaxed_in": "r²SCAN", "starting_structure": "a calculated one from the Alexandria database"}, "values": {"mean_charges_e": {"Zr": 0.86, "Ni": -3.71, "Al": 0.25}, "charges_of_unlike_sites_e": {"Al1": -0.3, "Al2": -0.32, "Al3": 0.8}, "mean_basin_volumes_Å3": {"Zr": 16.3, "Ni": 28.6, "Al": 15.0}}, "ground_state": {"method": "r²SCAN", "program": "our DFT code", "energy_above_hull_meV_per_atom": 19, "magnetic_order": "none"}, "run_times": {"this_property": ["Our DFT code, r²SCAN single point with Bader charges (11 atoms, 486 k-points): 27 s on 4 vCPUs (AMD EPYC)."]}}